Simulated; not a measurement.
{"formula": "SrLuCuS3", "space_group": "Cmcm", "property": "point defect", "of": {"defect": "Mn on Cu's site"}, "method": {"name": "DD-RSH-CAM supercell at one k-point, with the atoms held where r²SCAN left them after a search in PBEsol, and corrected for its size", "program": "VASP 6.6.1, with our DFT code for the band gap and the permittivities, and pydefect 0.10.1 for the correction", "known_error": "Only four levels of V to Ni in semiconductors were checked, which were 0.5 eV from measured ones on average and up to 1.2."}, "notes": ["Charges from +4 to −2 were calculated, in a supercell of 60 atoms whose images lie 10.0 Å apart. There, at one mean-value k-point, away from Γ, VASP relaxed 38 defect structures with PBEsol, and then, with r²SCAN, the best at each charge that the defect held. A relaxation stops, often at its first step in the second functional, once it is predicted to gain under 4 meV more in the first or 8 meV in the second, and that gain is counted. One that runs out of steps may have up to 50 meV left. The size correction (after Kumagai and Oba) uses a static permittivity of 11.7 to 17.7 by axis.", "The remaining notes are on the crystal's structure and ground state.", "r²SCAN puts Cu's and Ag's filled d levels too high, so such a compound's gap is typically 0.6 to 1.1 eV too narrow, and can close."], "caution": "Some of these results are doubtful; see the notes after them.", "structure": {"cell": {"a": 3.889, "b": 12.977, "c": 10.01}, "sites": [["Sr", "4c", 0, 0.2518, 0.25], ["Lu", "4a", 0, 0, 0], ["Cu", "4c", 0, 0.5283, 0.25], ["S", "4c", 0, 0.9256, 0.25], ["S", "8f", 0, 0.3653, 0.5648]], "relaxed_in": "r²SCAN", "starting_structure": "a measured one from the Crystallography Open Database"}, "values": {"stable_charges": null, "transition_levels": null}, "ground_state": {"method": "r²SCAN", "program": "our DFT code", "energy_above_hull_meV_per_atom": 0, "magnetic_order": "none"}, "notes_on_the_results": {"notes": ["VASP then ran DD-RSH-CAM on seven of the defect's structures and on the perfect cell, with the atoms held. Those are the states that were stable in r²SCAN or might become so, with any other spin that lay lowest in PBEsol but that neither of the two could hold, and the hybrid hasn't tested any other charge. The valence-band top is the perfect cell's highest level, moved by r²SCAN's step from its k-point to the true top, and the gap of 2.8 eV is DD-RSH-CAM's by our DFT code. DD-RSH-CAM's share of exact exchange falls from 100% at short range to 16% at long range, which is the inverse of the crystal's electronic permittivity, and is half way between at 0.4 Å. In our tests DD-RSH-CAM gives Cu₂O its measured gap, but makes those of CuCl, CuBr and CuI 0.5 to 0.8 eV too wide.", "Its levels in DD-RSH-CAM aren't settled, since at a charge of 0 a carrier has a wide orbital, which in so small a cell gains up to 0.3 eV too much by exchange with itself.", "Counting from the valence-band top, the study from r²SCAN's energies, in HSE06's gap of 2.3 eV, has (+1/0) at 2.15 eV. That puts (+1/0) 0.12 eV below HSE06's conduction-band bottom.", "These further numbers aren't settled. By DD-RSH-CAM's own states, at +3, +2, +1, 0, −1 and −2, (+1/0) lies 0.02 eV below the conduction-band bottom. The energy of so spread an electron depends on the cell. At its one k-point, the perfect crystal's lowest empty level lies 0.43 eV above the conduction-band bottom, and the electron gains up to 0.27 eV by exchange with itself.", "The remaining notes are on the crystal's structure and ground state.", "An estimate puts this formula's other structure higher. It rests on a stored DFT result in our DFT code's r²SCAN+rVV10, shifted by a fit to the scale of our DFT code's r²SCAN. Only the shift depends on a structure that a learned potential relaxed."]}, "run_times": {"this_property": ["Our DFT code, r²SCAN DFPT permittivity and Born charges with their ground state (12 atoms, 81 k-points, further k-points of its own for the field's response): 80 s on 4 vCPUs (Intel Xeon 6975P-C).", "Our DFT code, RPA@r²SCAN dielectric matrix at one q-point with its ground state (12 atoms, 3 k-points, 1,054 empty bands, 150 eV screening cutoff): 25 s on 16 vCPUs (Intel Xeon).", "Our DFT code, DD-RSH-CAM single point (12 atoms, 48 k-points): 60 s on 16 vCPUs (AMD EPYC).", "Our DFT code, r²SCAN single point (12 atoms, 48 k-points): 11 s on 4 vCPUs (Intel Xeon).", "Our DFT code, HSE06 single point (12 atoms, 48 k-points): 44 s on 16 vCPUs (AMD EPYC).", "Our DFT code, r²SCAN single point with band energies (12 atoms, 96 k-points, bands at 4 k-points): 18 s on 4 vCPUs (Intel Xeon).", "Our DFT code, r²SCAN DFPT Γ-point phonons, permittivity and Born charges with their ground state (12 atoms, 81 k-points, further k-points of its own for the field's response): 51 s on 16 vCPUs (AMD EPYC).", "pydefect, finite-size charge corrections, 47 runs: 2 to 4 s each on 4 vCPUs, summing to 1.9 min.", "Its runs, timed or not, include those on the perfect crystal, and the semilocal search for the defect's structures."]}}